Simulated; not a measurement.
{"formula": "LuNiO3", "space_group": "P2_1/c", "property": "electronic permittivity and Born charges", "method": {"name": "HSE06 perturbation theory, with the ions held, on the structure from r²SCAN+U (U = 2.4 eV on Ni), in its magnetic order", "program": "dft", "known_error": "In our tests of HSE06 on 15 magnetic insulators, beside four in which it gave no value or didn't finish, the electronic permittivity was typically 6% from the measured one, and no crystal's mean error was much over 10%, except in two compounds of Eu, whose values were 20 and 51% too high."}, "notes": ["The structure's stability wasn't tested in HSE06.", "The remaining notes are on the crystal's structure and ground state.", "The measured crystal that matches it was made under high pressure, and may be only metastable at normal pressure.", "In our tests on oxides of divalent Mn or Ni, the gap in r²SCAN with a U was mostly too narrow, by up to 1.8 eV.", "r²SCAN+U can choose the wrong magnetic order, or give one to a crystal that really has none."], "caution": "Some of these results are doubtful; see the notes after them.", "values": {"electronic_permittivity": null, "refractive_index": null, "principal_refractive_indices": null, "birefringence": null, "reflectance_below_the_gap": null, "electronic_polarisability_Å3_per_formula_unit": null, "electronic_permittivity_tensor": null, "born_charges_e": null}, "structure": {"cell": {"a": 5.107, "b": 5.483, "c": 8.932, "beta": 124.67}, "sites": [["Lu", "4e", 0.2272, 0.0776, 0.7494], ["Ni", "2a", 0, 0, 0], ["Ni", "2d", 0.5, 0, 0.5], ["O", "4e", 0.143, 0.187, 0.4458], ["O", "4e", 0.2604, 0.7028, 0.4422], ["O", "4e", 0.3696, 0.0373, 0.2567]], "relaxed_in": "r²SCAN+U (U = 2.4 eV on Ni)", "starting_structure": "a measured one from the Crystallography Open Database"}, "ground_state": {"method": "r²SCAN+U", "program": "dft", "energy_above_hull_meV_per_atom": 0, "magnetic_order": "ferromagnetic"}, "notes_on_the_results": {"notes": ["The numbers that follow are only as calculated, and are too unsure to count as results. The response to a field didn't converge with the k-points of our usual mesh, and a run on a finer one gave no result.", "Electronic permittivity ε∞, with the ions held: 9.11 along b, and from 8.09 to 8.38 in the plane of a and c, with a mean of 8.53. Well below the gap and above the vibrations, the mean gives a refractive index of 2.920, and the birefringence is 0.173.", "Born charges in e, as means over directions: Lu +3.86 (principal values +3.31, +3.81 and +4.47), Ni1 +2.49 (principal values +2.30, +2.43 and +2.74), Ni2 +2.52 (principal values +2.37, +2.40 and +2.80), O1 −2.10 (principal values −2.92, −1.72 and −1.65), O2 −2.18 (principal values −3.55, −1.74 and −1.25), O3 −2.09 (principal values −3.06, −2.07 and −1.14).", "Where the gap without exact exchange is narrow or closed, as it is here, HSE06's electronic permittivity can be far off."]}, "run_times": {"this_property": ["HSE06 single point (20 atoms, 36 k-points, spin-polarised): 4.9 min on 16 vCPUs (Intel Xeon).", "HSE06 DFPT permittivity and Born charges with their ground state (20 atoms, 36 k-points, spin-polarised): 65 min on 32 vCPUs (Intel Xeon).", "PBEsol+U single point, 12 runs (20 atoms, spin-polarised): from 17 s (24 k-points, light settings) to 91 s (54 k-points) on 4 vCPUs, summing to 9.3 min.", "PBEsol+U single point (20 atoms, 200 k-points, spin-polarised): 47 s on 16 vCPUs (AMD EPYC).", "PBEsol+U search for the lowest filling of the orbitals, 2 runs (20 atoms, 12 k-points, spin-polarised, light settings): 16 to 52 s each on 4 vCPUs.", "PBEsol+U single point with band energies, 3 runs (20 atoms, 200 k-points, spin-polarised): from 28 s (bands at 20 k-points) to 2.6 min (bands at 203 k-points) on 16 vCPUs, summing to 4.1 min.", "HSE06 DFPT permittivity and Born charges with their ground state, unfinished (20 atoms, 160 k-points, spin-polarised): 10 h on 32 vCPUs (AMD EPYC).", "Together these used 373 vCPU-hours."]}}